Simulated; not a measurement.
{"formula": "In(SH)Se", "space_group": "Cmc2_1", "property": "band gap", "method": {"name": "HSE06, without phonons or spin–orbit coupling, but for the values that name the coupling", "program": "dft", "known_error": "In our tests on 150 semiconductors to which it gave 1 to 4 eV, HSE06 missed the measured gap by 0.3 eV on average, and was up to about 1 eV too narrow in ionic ones."}, "notes": ["Coordinates of k are in the reciprocal axes of the conventional cell."], "caution": "The crystal's structure or ground state is in some doubt; see the notes after the results.", "values": {"band_gap_eV": 2.18, "gap_type": "indirect", "valence_top_at": "zone-boundary point k = (0, 1, 0)", "conduction_bottom_at": "Γ", "least_direct_gap_eV": 2.23, "least_direct_gap_at": "Γ", "band_gap_with_spin_orbit_eV": 2.17}, "structure": {"cell": {"a": 3.782, "b": 14.388, "c": 6.194}, "sites": [["In", "4a", 0, 0.1928, 0], ["H", "4a", 0, 0.4762, 0.413], ["Se", "4a", 0, 0.177, 0.5769], ["S", "4a", 0, 0.4264, 0.5995]], "relaxed_in": "r²SCAN+rVV10", "starting_structure": "a calculated one, made by putting other elements into a structure from the Materials Project or the Crystallography Open Database and relaxing it with the learned potential PET-OMat"}, "ground_state": {"method": "r²SCAN+rVV10", "program": "dft", "energy_above_hull_meV_per_atom": 4, "band_gap_eV": 1.77, "magnetic_order": "none"}, "notes_on_the_results": {"notes": ["The gap with spin–orbit coupling is HSE06's, less the 0.01 eV that the coupling takes from the gap in r²SCAN on this structure.", "The remaining notes are on the crystal's structure and ground state.", "The crystal's relaxation moved far from the starting structure."]}, "run_times": {"this_property": ["HSE06 single point with band energies (8 atoms, 48 k-points, bands at 3 k-points): 13 s on 16 vCPUs (AMD EPYC).", "r²SCAN single point, 2 runs (8 atoms): 6 s (48 k-points) and 11 s (240 k-points) on 4 vCPUs (AMD EPYC).", "r²SCAN single point with band energies, 2 runs (8 atoms, 48 k-points): 7 s (bands at 23 k-points) and 16 s (bands at 102 k-points) on 4 vCPUs (AMD EPYC).", "r²SCAN+SOC single point with band energies (8 atoms, 48 k-points, with a search for the band edges over many further k-points): 21 s on 16 vCPUs (AMD EPYC).", "Together these used 12 vCPU-minutes.", "Of these, the runs added for a study of the band edges with spin–orbit coupling (methods run: r²SCAN, r²SCAN+SOC) used 8.3 vCPU-minutes.", "A calculation may also rest on runs that weren't added for it."]}}